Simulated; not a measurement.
{"reaction": "GaH2(NEt2) → GaH2(NHEt) + C2H4", "what": "Loss of an alkene from NEt2 in (diethylamido)dihydridogallium, in the gas", "ligands": {"NEt2": "diethylamido", "NHEt": "ethylamido"}, "about": "Each species is calculated as one uncharged molecule in vacuum, in its lowest form found, whatever its form in a real solid, liquid or vapour. Molecules are chosen to fill series, and some have never been made.", "series": ["Loss of an alkene from NEt2 in MH2(NEt2), in the gas", "Loss of an alkene from X in GaH2X, in the gas", "Loss of an alkene from NEt2 in Ga(NEt2)Z2, in the gas"], "method": {"program": "The DFT code, in Gaussian basis sets, with all electrons and scalar relativity (X2C).", "structures": "Shapes, conformers and spins were searched with the learned potential OrbMol-v2. The lowest few of each spin were then relaxed in PBE0-D3(BJ), which also gave the harmonic vibrations. That used x2c-TZVPPall on C and H, and the energies' basis on other atoms.", "energies": "Single points on those structures, each with a search for lower electronic states, in x2c-TZVPPall (quadruple zeta from K on) with added diffuse functions, and with no counterpoise correction. Open shells are unrestricted, and so is a singlet where that lowers it. Each species has the spin that is lowest in ωB97M-V, which is the main method. ωB97M(2) is a double hybrid.", "CCSD(T)": "On restricted Hartree–Fock orbitals, in x2c-TZVPPall, plus MP2's change on going to x2c-QZVPPall with added diffuse functions. Hf to Hg instead have cc-pwCVTZ-PP and cc-pwCVQZ-PP, with core potentials. The valence is correlated, with any shells just under it, and the rest is frozen. It isn't extrapolated to a complete basis.", "thermal_terms": "An ideal gas at 1 bar, of rigid rotors with PBE0-D3(BJ)'s unscaled harmonic vibrations. The entropy of modes under about 100 cm⁻¹ is damped by Grimme's formula. Only one conformer counts, so entropies and free energies of floppy molecules are rough. All the methods share these terms, and the spin–orbit shift.", "charges_and_bond_orders": "Intrinsic charges and spin populations come from the DFT code's own form of intrinsic atomic orbitals, and bond orders are Wiberg–Mayer indices in similar orbitals.", "spin_orbit_coupling": "Only degenerate radicals' first-order lowering is counted, from their PBE0 orbitals, or for a free atom from the DFT code's built-in PBE atom."}, "check_against_measurements": "This kind of step is unchecked, as the check had no such case. On 16 measured enthalpies of reductive elimination (of H2, CH4, SiH4 or a halogen, mostly from groups 13 and 14), ωB97M-V is off by a mean of 11 kJ/mol (3.7%), and passes the marks that were set beforehand.", "check_of_the_search": "Of 139 random reactions that were searched again, with 2.5 times the effort and other random starts, 0 of 263 species and 2 of 32 saddles came out over 4 kJ/mol lower. The largest fall in a barrier was 41 kJ/mol (13%). The reaction enthalpies moved by a mean of 0.1 kJ/mol (0.04%). That leaves out 1 whose repeat hadn't ended.", "products_less_reactants": {"enthalpy_at_298_K_kJ_per_mol": {"ωB97M-V": 72.3, "PBE0-D3(BJ)": 86.1, "r²SCAN-D4": 77.5, "ωB97M(2)": 75.7, "CCSD(T)": 71.4}, "agreement": "The 5 values agree on its sign. They span 15 kJ/mol, or 20% of ωB97M-V's.", "its_parts_kJ_per_mol": {"ωB97M-V electronic energy": 83.0, "spin–orbit shift": 0.0, "PBE0-D3(BJ) zero-point energy": -14.2, "heating to 298 K": 3.5}, "PBE0-D3(BJ)_entropy_at_298_K_J_per_mol_K": 168, "ωB97M-V_Gibbs_energy_at_1_bar_kJ_per_mol": {"298 K": 22, "500 K": -13, "700 K": -48}, "D3(BJ)_dispersion's_part_of_PBE0's_value_kJ_per_mol": 11.9}, "barrier": {"path": "One step, in the reactant's spin, in which a hydrogen moves from the alkyl group's second carbon to the ligand's donor atom, whose bond to that group breaks. No other mechanism was searched, and one may be faster.", "search": "It's the lowest found in 32 tries with the learned potential OrbMol-v2, refined in ωB97M-V. Only the potential's own saddle, which lies close by, was followed downhill to both sides.", "check_against_measurements": "This kind of step is unchecked, as the check had no such case. A check on 9 measured activation energies (of β-hydride elimination from alkyls of B, Al and Ga, and of the decay of SiH4, Si2H6 and GeH4) missed its marks, as only 5 gave a saddle in PBE0. With ωB97M-V added for such saddles, 9 of the same cases give one, and ωB97M-V is off by a mean of 10 kJ/mol (6.3%), and most on Si2H6, whose saddle lies under its products. Its changes between like molecules are 83% off, and too few are clear for a verdict.", "notes": ["PBE0-D3(BJ) gave no saddle here that could be followed down to both sides, so for this barrier the structures and vibrations of the saddle and the reactants are ωB97M-V's."], "from_the_separate_reactants_to_the_saddle_without_tunnelling": {"enthalpy_at_298_K_kJ_per_mol": {"ωB97M-V": 295.7, "PBE0-D3(BJ)": 290.3, "r²SCAN-D4": 287.0, "ωB97M(2)": 301.0, "CCSD(T)": 299.8}, "agreement": "The 5 values agree on its sign. They span 14 kJ/mol, or 5% of ωB97M-V's.", "its_parts_kJ_per_mol": {"ωB97M-V electronic energy": 313.6, "spin–orbit shift": 0.0, "ωB97M-V zero-point energy": -18.5, "heating to 298 K": 0.5}, "ωB97M-V_entropy_at_298_K_J_per_mol_K": 9, "ωB97M-V_Gibbs_energy_at_1_bar_kJ_per_mol": {"298 K": 293, "500 K": 291, "700 K": 289}, "D3(BJ)_dispersion's_part_of_PBE0's_value_kJ_per_mol": -1.9}, "saddle_in_ωB97M-V_with_PBE0's_charges_and_orders": {"imaginary_wavenumber_cm⁻¹": 853, "breaking": [{"bond": "C–H", "length_Å": 1.753, "order": 0.28}, {"bond": "N–C", "length_Å": 1.562, "order": 0.85}], "forming": [{"bond": "N–H", "length_Å": 1.13, "order": 0.58}], "moving_hydrogen's_intrinsic_charge_e": 0.28, "centre's_intrinsic_charge_e": 0.68, "atoms_Å": "Ga 0.000 0.000 0.000; H 0.054 -0.352 -1.488; H 1.108 0.543 0.922; C -3.541 0.010 -0.606; C -2.732 -1.051 0.062; N -1.694 -0.191 0.852; C -1.711 -0.356 2.319; C -1.120 -1.681 2.764; H -2.356 0.659 0.511; H -3.290 0.157 -1.657; H -4.615 -0.104 -0.484; H -3.290 -1.618 0.808; H -2.168 -1.755 -0.559; H -1.160 0.473 2.764; H -2.751 -0.268 2.644; H -0.064 -1.752 2.491; H -1.645 -2.520 2.308; H -1.188 -1.787 3.846"}}, "rates": {"method": "Transition-state theory for this one path, with no tunnelling or recrossing. It's capped where the step or its reverse would outrun the collisions of hard spheres 5 Å across. It's the forward rate alone, in the high-pressure limit, so a small molecule at a reactor's pressure can be far slower, and a surface far faster. The rates aren't checked against measurements, and an error of 10 kJ/mol changes one 8-fold at 300 °C. The methods share their entropies, whose error can be tenfold too, and isn't in the spread.", "200 °C": {"log10_of_the_rate_per_s": {"ωB97M-V": -19.2, "PBE0-D3(BJ)": -18.6, "r²SCAN-D4": -18.2, "ωB97M(2)": -19.7, "CCSD(T)": -19.6}, "spread_across_methods_in_powers_of_ten": 1.5, "in_ωB97M-V": {"set_by": "the saddle", "ΔH_kJ_per_mol": 296, "log10_of_the_prefactor_of_exp(−ΔH/RT)_per_s": 13.5}}, "300 °C": {"log10_of_the_rate_per_s": {"ωB97M-V": -13.4, "PBE0-D3(BJ)": -12.9, "r²SCAN-D4": -12.6, "ωB97M(2)": -13.9, "CCSD(T)": -13.8}, "spread_across_methods_in_powers_of_ten": 1.3, "in_ωB97M-V": {"set_by": "the saddle", "ΔH_kJ_per_mol": 296, "log10_of_the_prefactor_of_exp(−ΔH/RT)_per_s": 13.6}}, "400 °C": {"log10_of_the_rate_per_s": {"ωB97M-V": -9.3, "PBE0-D3(BJ)": -8.9, "r²SCAN-D4": -8.6, "ωB97M(2)": -9.7, "CCSD(T)": -9.6}, "spread_across_methods_in_powers_of_ten": 1.1, "in_ωB97M-V": {"set_by": "the saddle", "ΔH_kJ_per_mol": 296, "log10_of_the_prefactor_of_exp(−ΔH/RT)_per_s": 13.7}}}, "species": [{"species": "GaH2(NEt2)", "name": "(diethylamido)dihydridogallium", "formula": "C4H12GaN", "spin": "singlet", "starts_relaxed": {"by the learned potential": 32, "by DFT, until clearly higher": 3}, "in_PBE0-D3(BJ)": {"bonds_to_the_centre": [{"ligand": "H", "count": 2, "distances_Å": {"Ga–H": 1.547}, "bond_order": 0.94, "relaxed_force_constant_N_per_m": 232, "ligand's_intrinsic_charge_e": -0.15}, {"ligand": "NEt2", "count": 1, "distances_Å": {"Ga–N": 1.811}, "bond_order": 1.09, "relaxed_force_constant_N_per_m": 374, "ligand's_intrinsic_charge_e": -0.25}], "angles_degrees": {"H–Ga–H": [128], "H–Ga–N": [116]}, "centre's_charge_e": {"intrinsic": 0.56, "Bader": 1.28}, "dipole_moment_D": 0.86, "highest_filled_level_eV": -6.33, "orbital_gap_eV": 5.45, "zero_point_energy_kJ_per_mol": 401.1, "entropy_at_298_K_J_per_mol_K": 388, "strongest_harmonic_infrared_bands_[cm⁻¹,km/mol]": [[727, 150], [1228, 95], [2004, 292], [3005, 92], [3125, 124]], "atoms_Å": "Ga 0.000 0.000 0.000; H 0.036 -0.299 -1.518; H 1.100 0.658 0.866; C -3.886 -0.220 0.133; C -2.635 -1.086 0.175; N -1.515 -0.481 0.868; C -1.679 -0.283 2.294; C -1.761 -1.572 3.099; H -4.281 -0.025 1.132; H -3.671 0.741 -0.339; H -4.672 -0.717 -0.439; H -2.885 -2.056 0.624; H -2.320 -1.302 -0.849; H -0.830 0.305 2.652; H -2.571 0.323 2.498; H -0.868 -2.180 2.939; H -2.631 -2.171 2.824; H -1.840 -1.350 4.165"}}, {"species": "GaH2(NHEt)", "name": "(ethylamido)dihydridogallium", "formula": "C2H8GaN", "spin": "singlet", "starts_relaxed": {"by the learned potential": 32, "by DFT, until clearly higher": 2}, "in_PBE0-D3(BJ)": {"bonds_to_the_centre": [{"ligand": "H", "count": 2, "distances_Å": {"Ga–H": 1.545}, "bond_order": 0.94, "relaxed_force_constant_N_per_m": 235, "ligand's_intrinsic_charge_e": -0.15}, {"ligand": "NHEt", "count": 1, "distances_Å": {"Ga–N": 1.805}, "bond_order": 1.11, "relaxed_force_constant_N_per_m": 381, "ligand's_intrinsic_charge_e": -0.28}], "angles_degrees": {"H–Ga–H": [128], "H–Ga–N": [116, 117]}, "centre's_charge_e": {"intrinsic": 0.59, "Bader": 1.3}, "dipole_moment_D": 0.9, "highest_filled_level_eV": -6.77, "orbital_gap_eV": 5.94, "zero_point_energy_kJ_per_mol": 252.8, "entropy_at_298_K_J_per_mol_K": 337, "strongest_harmonic_infrared_bands_[cm⁻¹,km/mol]": [[529, 123], [667, 88], [733, 91], [1170, 97], [2012, 292]], "atoms_Å": "Ga 0.000 0.000 0.000; H -1.037 0.434 1.059; H 0.385 0.739 -1.303; C 3.245 -2.231 0.174; C 1.893 -2.161 -0.515; N 0.866 -1.555 0.302; H 3.181 -2.812 1.098; H 3.597 -1.230 0.433; H 3.990 -2.706 -0.469; H 1.593 -3.172 -0.821; H 1.984 -1.580 -1.437; H 0.678 -2.073 1.146"}}, {"species": "C2H4", "name": "ethylene", "formula": "C2H4", "smiles": "C=C", "spin": "singlet"}], "run_times": ["search over shapes, conformers and spins, with the learned potential OrbMol-v2, 3 runs (6 to 18 atoms): 14 to 82 s each on 4 vCPUs (AMD EPYC, Intel Xeon).", "PBE0-D3(BJ) relaxations and vibrations, in the DFT code (18 atoms): 231 s on 8 vCPUs (AMD EPYC).", "single points in four functionals, with PBE0's charges and bond orders, in the DFT code, 3 runs (18 atoms): 97 to 240 s each on 8 vCPUs (AMD EPYC).", "PBE0-D3(BJ) relaxations and vibrations, in the DFT code, 2 runs (6 to 12 atoms): 10 to 139 s each on 4 vCPUs (AMD EPYC).", "single points in four functionals, with PBE0's charges and bond orders, in the DFT code, 2 runs (6 to 12 atoms): 17 to 86 s each on 4 vCPUs (AMD EPYC).", "CCSD(T) in a triple-zeta basis, and MP2 in a quadruple-zeta one, in the DFT code, 4 runs (12 to 18 atoms): 30 to 253 s each on 16 vCPUs (AMD EPYC).", "CCSD(T) in a triple-zeta basis, and MP2 in a quadruple-zeta one, in the DFT code (6 atoms): 5 s on 4 vCPUs (AMD EPYC).", "search for the saddle point, with the learned potential OrbMol-v2 (18 atoms): 617 s on 4 vCPUs (AMD EPYC).", "PBE0-D3(BJ) saddle search and vibrations, in the DFT code (18 atoms): 579 s on 8 vCPUs (AMD EPYC).", "ωB97M-V saddle search, relaxations and vibrations, in the DFT code (18 atoms): 285 s on 16 vCPUs (AMD EPYC)."]}